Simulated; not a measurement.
{"formula": "YSnOSe2", "space_group": "P4/nmm", "property": "electric field gradients and quadrupole couplings", "method": {"name": "r²SCAN+rVV10", "program": "dft", "known_error": "In our tests on 74 crystals, 83 quadrupole couplings of various elements lay typically 10% from the measured ones, and within 25% four times in five, though small ones can be far off."}, "notes": ["The gradients are for atoms at rest. Vzz is the tensor's principal value of largest size. A coupling is the size of eQVzz/h, for the isotope's tabulated quadrupole moment Q (Stone, IAEA, INDC(NDS)-0833, 2021). A site's number counts its element's sites in the structure's order.", "Spin–orbit coupling is left out, which can move the gradients at and beside Sn. In our tests it moved some heavy elements' by next to nothing, and Bi's in Bi₂Se₃ by over half."], "caution": "Some of these results are doubtful; see the notes after them.", "structure": {"origin_choice": 2, "cell": {"a": 3.862, "c": 14.909}, "sites": [["Y", "2c", 0.25, 0.25, 0.0755], ["Sn", "2c", 0.25, 0.25, 0.6495], ["O", "2a", 0.75, 0.25, 0], ["Se", "2c", 0.25, 0.25, 0.3972], ["Se", "2c", 0.25, 0.25, 0.8196]], "relaxed_in": "r²SCAN+rVV10", "starting_structure": "a calculated one from the Alexandria database"}, "values": {"sites": {"Y": {"Vzz_1e21_V_per_m2": 7.28, "asymmetry": 0.0}, "Sn": {"Vzz_1e21_V_per_m2": -13.2, "asymmetry": 0.0}, "O": {"Vzz_1e21_V_per_m2": 1.38, "asymmetry": 0.0, "Vzz_axis": "along c", "isotope": "17O", "quadrupole_coupling_size_MHz": 0.854, "highest_NQR_line_MHz": 0.256}, "Se1": {"Vzz_1e21_V_per_m2": -30.8, "asymmetry": 0.0}, "Se2": {"Vzz_1e21_V_per_m2": 27.4, "asymmetry": 0.0}}}, "ground_state": {"method": "r²SCAN+rVV10", "program": "dft", "energy_above_hull_meV_per_atom": 34, "magnetic_order": "none"}, "notes_on_the_results": {"notes": ["By Löwdin's projections, O's p orbital along the axis of Vzz holds 1.66 electrons, and the two across it 1.67 each on average. These counts move charge from anions to cations, so they compare only between sites with like neighbours, and to about 0.03 electron. In our tests an imbalance of under 0.2 electron followed the gradient poorly.", "At Y, Sn, Se1 and Se2, a coarser mesh of k-points may change the gradient by up to a quarter, or by 0.04 × 10²¹ V/m² where it is small."]}, "run_times": {"this_property": ["r²SCAN+rVV10 single point with electric field gradients, 2 runs (10 atoms): 10 s (864 k-points) and 17 s (1,800 k-points) on 16 vCPUs (AMD EPYC).", "r²SCAN+rVV10 single point (10 atoms, 392 k-points): 33 s on 4 vCPUs (AMD EPYC).", "Together these used 9.4 vCPU-minutes."]}}